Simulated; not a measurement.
{"formula": "K3NS2O6·H2O", "space_group": "P-1", "property": "elastic stiffness", "method": {"name": "r²SCAN, from the stresses under strains of about 1% with the atoms relaxed, at 0 K", "program": "dft", "known_error": "In our tests of r²SCAN on semiconductors and insulators without moments, the bulk modulus was typically 6% from the measured one (167 crystals), and the shear modulus 4%, mostly too high (57)."}, "notes": ["The constants are the independent ones, in Voigt's notation, with x along a and y in the plane of a and b.", "The first three moduli are a polycrystal's, as Hill's means of Reuss's and Voigt's bounds, and they give the sound speeds and the Debye temperature. The hydrostatic bulk modulus is a single crystal's, in the limit of zero pressure. The minimum conductivity is Cahill's estimate of what vibrations alone would carry in the same solid fully disordered, at high temperature, and isn't the crystal's.", "An elastically stable crystal can still have unstable vibrations.", "The remaining notes are on the crystal's structure and ground state.", "The gap in r²SCAN is typically 20 to 30% too narrow, by our tests."], "values": {"bulk_modulus_GPa": 27.6, "shear_modulus_GPa": 13.1, "young_modulus_GPa": 34.0, "poisson_ratio": 0.29, "elastically_stable": true, "elastic_constants_GPa": {"C11": 60.5, "C12": 16.3, "C13": 18.6, "C22": 48.4, "C23": 22.1, "C33": 37.7, "C44": 17.6, "C55": 11.6, "C66": 12.5, "C14": 3.4, "C15": -0.2, "C16": 3.1, "C24": -2.2, "C25": -1.8, "C26": 0.7, "C34": 3.3, "C35": -6.6, "C36": 3.2, "C45": 1.5, "C46": -0.5, "C56": -0.5}, "density_g_per_cm3": 2.46, "hydrostatic_bulk_modulus_GPa": 26.2, "bulk_modulus_bounds_GPa": [26.2, 29.0], "shear_modulus_bounds_GPa": [12.0, 14.3], "universal_anisotropy_index": 1.1, "bulk_over_shear_modulus": 2.1, "young_moduli_along_x_y_z_GPa": [49.3, 33.1, 21.0], "linear_compressibilities_along_x_y_z_per_TPa": [8.57, 8.63, 20.8], "longitudinal_sound_speed_km_per_s": 4.28, "transverse_sound_speed_km_per_s": 2.31, "mean_sound_speed_km_per_s": 2.58, "debye_temperature_K": 319, "minimum_lattice_thermal_conductivity_W_per_m_K": 0.86}, "structure": {"cell": {"a": 6.727, "b": 7.881, "c": 8.194, "alpha": 98.49, "beta": 91.01, "gamma": 103.4}, "sites": [["K", "2i", 0.1692, 0.169, 0.4255], ["K", "2i", 0.1839, 0.5537, 0.7601], ["K", "2i", 0.2965, 0.1516, 0.9342], ["N", "2i", 0.2525, 0.6229, 0.1243], ["H", "2i", 0.2719, 0.7962, 0.5253], ["H", "2i", 0.4048, 0.9503, 0.6507], ["S", "2i", 0.1842, 0.8066, 0.1475], ["S", "2i", 0.3547, 0.5611, 0.2777], ["O", "2i", 0.0239, 0.808, 0.2686], ["O", "2i", 0.103, 0.8163, 0.9823], ["O", "2i", 0.2162, 0.5541, 0.4167], ["O", "2i", 0.2652, 0.897, 0.6075], ["O", "2i", 0.3609, 0.9587, 0.1999], ["O", "2i", 0.3805, 0.3838, 0.2141], ["O", "2i", 0.4458, 0.317, 0.6698]], "relaxed_in": "r²SCAN", "starting_structure": "a measured one from the Crystallography Open Database"}, "ground_state": {"method": "r²SCAN", "program": "dft", "energy_above_hull_meV_per_atom": 92, "magnetic_order": "none"}, "run_times": {"this_property": ["r²SCAN relaxation in a fixed cell for the elastic constants, 4 runs (30 atoms, 48 k-points): from 20 s (7 steps) to 43 s (8 steps) on 16 vCPUs, summing to 2.0 min.", "r²SCAN relaxation in a fixed cell for the elastic constants, 9 runs (30 atoms, 48 k-points): from 29 s (2 steps) to 3.2 min (7 steps) on 4 vCPUs, summing to 14 min.", "Together these used 89 vCPU-minutes."]}}